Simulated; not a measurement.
{"formula": "Zr3SnO8", "space_group": "P-43m", "property": "electronic permittivity and Born charges", "method": {"name": "HSE06 perturbation theory, with the ions held, on the structure from r²SCAN", "program": "dft", "known_error": "In our tests of HSE06 on 19 crystals without moments, the electronic permittivity was typically 2% from the measured one, and at worst 35% too low."}, "notes": ["The indices and the reflectance, at normal incidence, hold well below the gap and above the vibrations, and the polarisability is by Clausius and Mossotti's relation.", "Tensors have x along a and y in the plane of a and b, and a Born tensor is that of the atom at its site's listed position, with a row for each direction of the field. An element's sites are numbered in the structure's order.", "The structure's stability wasn't tested in HSE06.", "The values leave out spin–orbit coupling.", "The remaining notes are on the crystal's structure and ground state.", "The gap in r²SCAN is typically 20 to 30% too narrow, by our tests."], "structure": {"cell": {"a": 5.128}, "sites": [["Zr", "3c", 0, 0.5, 0.5], ["Sn", "1a", 0, 0, 0], ["O", "4e", 0.2219, 0.2219, 0.2219], ["O", "4e", 0.711, 0.711, 0.711]], "relaxed_in": "r²SCAN", "starting_structure": "a calculated one from the Alexandria database"}, "values": {"electronic_permittivity": 4.68, "refractive_index": 2.16, "principal_refractive_indices": [2.163, 2.163, 2.163], "birefringence": 0.0, "reflectance_below_the_gap": 0.135, "electronic_polarisability_Å3_per_formula_unit": 17.7, "electronic_permittivity_tensor": [[4.68, 0, 0], [0, 4.68, 0], [0, 0, 4.68]], "born_charges_e": [{"site": "Zr", "mean": 5.34, "tensor": [[6.1, 0, 0], [0, 4.96, 0], [0, 0, 4.96]]}, {"site": "Sn", "mean": 4.19}, {"site": "O1", "mean": -2.37, "tensor": [[-2.37, -0.01, -0.01], [-0.01, -2.37, -0.01], [-0.01, -0.01, -2.37]]}, {"site": "O2", "mean": -2.68, "tensor": [[-2.68, 0.46, 0.46], [0.46, -2.68, 0.46], [0.46, 0.46, -2.68]]}]}, "ground_state": {"method": "r²SCAN", "program": "dft", "energy_above_hull_meV_per_atom": 48, "magnetic_order": "none"}, "run_times": {"this_property": ["HSE06 single point (12 atoms, 3×3×3 k-mesh): 11 s on 16 vCPUs (AMD EPYC).", "HSE06 DFPT permittivity and Born charges with their ground state (12 atoms, 3×3×3 k-mesh, 4×4×4 k-mesh for the field's response in a reduced basis, 8×8×8 k-mesh for the sum of the electric susceptibility, 3×3×3 k-mesh for the exact exchange in that response): 5.8 min on 16 vCPUs (AMD EPYC).", "Together these used 96 vCPU-minutes."]}}